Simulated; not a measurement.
{"what": "The least recoil energy that knocks NH off a surface, as in sputtering and in the ion step of plasma atomic layer etching", "surface": "GaN(10-10), with one OH on each top Ga and one H on each top N", "kick": "It's given to the group NH, led by its N, along the outward normal. All its atoms get the same velocity, whereas a real collision usually hits one. Of a recoil of the N alone, only 93% would be the motion of the group as a whole, so its threshold could be quite different.", "series": "Other records change the material, its ending, the modifier, its coverage, the kicked atoms or the angle.", "method": "Born–Oppenheimer molecular dynamics in plane-wave PAW DFT, with r²SCAN in VASP, a cutoff of 400 eV and no dipole correction. It has Γ alone, Gaussian smearing of 0.08 eV, whose free energy it follows, and the PAW files Ga_d, H, N and O.", "search": "The kicked atoms are given one common velocity, and the rest start still, at 0 K. Velocity Verlet moves them on VASP's forces, with no thermostat and a time step that keeps each move under about 0.1 Å. As bonds stretch, the electrons are solved again from spin-polarised starts, and a lower state is taken. A trial near the threshold then goes back to about where that state became the lower. The energy that it still gains is added to the outward motion of the kicked atoms and their ligands. A trial ends once the leading atom has turned back, or has come clear, with whatever it carries, by 2.5 Å more than the covalent radii's sum and at least 4 Å, or by 0.8 Å less once it's over the whole slab and pulled by under 0.2 eV/Å. One that does neither in 1.6 ps or 700 steps, or that nears the slab's next image, counts as not leaving. One that is clear counts as leaving if it has energy to spare. That is its kinetic energy along the normal, less the binding that remains and the numerical drift of the total energy, of which a hot molecule, or one with atoms that weren't kicked, is charged only its rise's share. The binding comes from the slab and the fragment calculated apart, each neutral and as it stands. Kicks are tried until one that takes it off and one that doesn't lie within 6%. That assumes that a stronger kick never does less, which can fail where the atom runs into others or can take them with it. Where that seemed likely, a weaker kick was tried too.", "limits": "This is one site and one direction, and counts only the first flight. What leaves is taken to be neutral, and the electrons stay in their lowest state that was found. Their total spin is free to change, which a real flight may be too quick for, and would then cost more. There are no vibrations, which would spread the threshold, and no spin–orbit coupling, which would lower it for a heavy open-shell atom. It isn't the ion energy at which sputtering begins, since an ion passes on only part of its energy, and that has to be turned outwards.", "check_against_measurements": "Three thresholds in r²SCAN were checked against electron-beam damage. A threshold's largest part is the energy to free an atom, which was checked by 24 elements' cohesive energies, without zero-point or spin–orbit terms. In r²SCAN those are a mean of 0.36 eV (6%) off, and the differences between elements 0.51 eV (25%), of which 94% have the right sign. The three thresholds meet the marks that were set beforehand, and those differences miss theirs, of 20%. Neither check has a surface of this sort, so it's unchecked.", "slab": "Ga₄₈H₂₄N₄₈O₁₂, over 99 Å². The slab was cut from the bulk crystal, with 4 bilayers and the same ending on its back. That and the lowest 2 bilayers are held. The best arrangements from annealing with the learned potential PET-MAD-S were at most 0.01 eV lower in DFT. Its lattice is r²SCAN+rVV10's, from our DFT code. Its free atoms were relaxed in r²SCAN in VASP, to a largest force of 0.02 eV/Å.", "threshold_in_r²SCAN": {"eV": 8.2, "between_eV": [8.082, 8.318], "found": "as the middle of those two kicks, to within 1.4%", "the_N_leaves_just_above_it_as": "NH", "ratio_to_the_frozen_removal_energy": 1.25}, "the_kicked_atoms": {"about": "In r²SCAN, before the kick. Bonds are judged by distance, up to 1.25 times the covalent radii's sum, but none is counted between a compound's cations, and only one for an H on a non-metal. Bader's charges scatter by about 0.1 e between like atoms.", "kicked_mass_Da": 15.0, "depth_of_the_N_under_the_highest_atom_Å": 2.22, "bonds_to_the_rest_Å": {"N–Ga": [1.94, 1.94, 1.95]}, "bonds_within_the_group_Å": {"N–H": [1.03]}, "Bader_charges_e": {"the_kicked_N": -1.53, "the_whole_group": -1.05, "mean_of_the_atoms_that_hold_it": {"Ga": 1.65}}, "the_slab's_gap_on_these_k_points_eV": 2.89}, "frozen_removal_energy": {"about": "The energy to take the kicked atoms far away with every atom frozen, theirs and the slab's, as single points on the r²SCAN structure. The slab and the free atoms are each neutral, and each the lowest that a few starting spins led to. The other methods start from r²SCAN's electronic states, and only rVV10 has long-range dispersion. Nothing relaxes, so it's more than a desorption energy.", "eV": {"r²SCAN": 6.57, "r²SCAN+rVV10": 6.72, "PBEsol": 6.9, "RPBE": 5.74, "HSE06": 6.54}, "the_methods": "agree that it costs energy", "spread_eV": 1.16, "spread_%_of_r²SCAN's": 17.7, "moments_in_r²SCAN_μB": {"free NH": 2, "the slab that is left": 0.0}}, "trials_in_r²SCAN": [{"kick_eV": 8.082, "outcome": "the N turned back", "after_fs": 130, "steps_calculated": 107, "highest_rise_of_the_group's_centre_Å": 2.55, "gained_by_changes_of_spin_state_eV": 0.06, "drift_of_the_total_energy_%_of_the_kick": 1.5}, {"kick_eV": 8.318, "outcome": "NH leaves", "after_fs": 194, "steps_calculated": 169, "highest_rise_of_the_group's_centre_Å": 5.65, "kinetic_energy_along_the_normal_eV": 0.51, "binding_that_remains_eV": 0.01, "spare_eV": 0.34, "gained_by_changes_of_spin_state_eV": 0.11, "drift_of_the_total_energy_%_of_the_kick": 1.9}, {"kick_eV": 8.76, "outcome": "NH leaves", "after_fs": 139, "steps_calculated": 121, "highest_rise_of_the_group's_centre_Å": 5.93, "kinetic_energy_along_the_normal_eV": 1.02, "binding_that_remains_eV": 0.02, "spare_eV": 0.96, "gained_by_changes_of_spin_state_eV": 0.05, "drift_of_the_total_energy_%_of_the_kick": 0.9}, {"kick_eV": 9.495, "outcome": "NH leaves", "after_fs": 75, "steps_calculated": 73, "highest_rise_of_the_group's_centre_Å": 4.41, "kinetic_energy_along_the_normal_eV": 2.03, "binding_that_remains_eV": 0.03, "spare_eV": 1.97, "gained_by_changes_of_spin_state_eV": 0.02, "drift_of_the_total_energy_%_of_the_kick": 0.3}], "the_slowest_flight_that_left": {"about": "In r²SCAN, after the kick of 8.318 eV. The rise, the kinetic energy and the pull are along the normal, for the centre of mass of the kicked atoms with any ligands that hung on them, less any that have broken away. Their moment is that within the PAW spheres, which hold only part of it.", "columns": ["fs", "rise_Å", "kinetic_energy_eV", "the_cell's_potential_energy_eV", "pull_back_eV_per_Å", "moment_μB"], "rows": [[5.36, 0.54, 6.76, 1.56, 5.36, 0.0], [11.88, 1.06, 3.4, 4.74, 6.65, 0.0], [20.65, 1.51, 1.22, 6.14, 3.24, 0.2], [36.99, 2.02, 0.63, 6.73, 0.18, 1.07], [55.36, 2.51, 0.42, 6.89, 0.68, 1.15], [80.17, 3.01, 0.26, 7.35, 0.25, 1.25], [108.05, 3.51, 0.3, 7.14, -0.39, 1.25], [131.03, 4.02, 0.49, 6.67, -0.29, 1.25], [149.52, 4.5, 0.54, 6.59, 0.01, 1.27], [168.84, 5.01, 0.53, 6.8, 0.03, 1.27], [187.89, 5.5, 0.52, 6.94, 0.04, 1.26]], "hardest_pull_eV_per_Å": 6.85, "at_a_rise_of_Å": 0.89, "as_NH_comes_clear": {"angle_from_the_normal_deg": 14, "kinetic_energy_of_its_sideways_motion_eV": 0.03, "kinetic_energy_of_its_rotation_and_vibration_eV": 0.32, "kinetic_energy_of_the_slab_eV": 0.58, "largest_move_of_an_atom_of_the_slab_Å": 1.22}}, "tests_of_the_method": {"The frozen removal energy in r²SCAN on a shifted 2×2 mesh": {"eV": 6.73, "difference_eV": 0.16, "difference_%": 2.5}}, "structure": {"about": "In Å, with atoms counted from 0.", "cell": [[10.845, 0.0, 0.0], [-4.937, 9.095, 0.0], [0.0, 0.0, 27.5]], "symbols": ["Ga", "Ga", "Ga", "Ga", "Ga", "Ga", "N", "N", "N", "N", "N", "N", "Ga", "Ga", "Ga", "Ga", "Ga", "Ga", "N", "N", "N", "N", "N", "N", "Ga", "Ga", "Ga", "Ga", "Ga", "Ga", "N", "N", "N", "N", "N", "N", "Ga", "Ga", "Ga", "Ga", "Ga", "Ga", "N", "N", "N", "N", "N", "N", "Ga", "Ga", "Ga", "Ga", "Ga", "Ga", "N", "N", "N", "N", "N", "N", "Ga", "Ga", "Ga", "Ga", "Ga", "Ga", "N", "N", "N", "N", "N", "N", "Ga", "Ga", "Ga", "Ga", "Ga", "Ga", "N", "N", "N", "N", "N", "N", "Ga", "Ga", "Ga", "Ga", "Ga", "Ga", "N", "N", "N", "N", "N", "N", "O", "H", "O", "H", "O", "H", "O", "H", "O", "H", "O", "H", "H", "H", "H", "H", "H", "H", "O", "H", "O", "H", "O", "H", "O", "H", "O", "H", "O", "H", "H", "H", "H", "H", "H", "H"], "positions": [[4.208, 2.245, 4.147], [1.739, 6.793, 4.147], [7.0, 3.761, 4.147], [4.531, 8.308, 4.147], [-1.053, 5.277, 4.147], [1.416, 0.73, 4.147], [3.274, 3.957, 4.214], [0.806, 8.505, 4.213], [6.067, 5.473, 4.214], [8.535, 0.926, 4.213], [-1.986, 6.989, 4.214], [0.482, 2.442, 4.213], [4.343, 5.32, 5.089], [6.812, 0.773, 5.089], [-3.71, 6.836, 5.089], [-1.241, 2.288, 5.089], [-0.918, 8.352, 5.089], [1.551, 3.804, 5.089], [3.421, 7.019, 5.089], [5.89, 2.471, 5.09], [-4.632, 8.535, 5.089], [-2.163, 3.987, 5.09], [3.098, 0.956, 5.089], [0.629, 5.503, 5.089], [5.586, 3.032, 6.918], [3.117, 7.58, 6.917], [-2.467, 4.548, 6.918], [0.002, 0.001, 6.917], [0.325, 6.064, 6.917], [2.794, 1.516, 6.917], [4.656, 4.746, 6.915], [7.124, 0.199, 6.915], [-3.397, 6.262, 6.915], [-0.929, 1.715, 6.915], [-0.605, 7.778, 6.915], [1.864, 3.231, 6.915], [5.748, 6.064, 7.838], [8.216, 1.518, 7.838], [-2.306, 7.58, 7.837], [0.163, 3.033, 7.837], [5.424, 0.001, 7.837], [2.955, 4.549, 7.837], [4.817, 7.778, 7.839], [7.285, 3.231, 7.84], [1.702, 0.199, 7.839], [-0.767, 4.746, 7.839], [4.494, 1.715, 7.839], [2.025, 6.262, 7.839], [6.984, 3.785, 9.683], [4.516, 8.332, 9.682], [-1.068, 5.301, 9.682], [1.4, 0.753, 9.682], [1.724, 6.817, 9.682], [4.192, 2.269, 9.682], [6.052, 5.502, 9.678], [8.521, 0.954, 9.677], [-2.001, 7.017, 9.677], [0.468, 2.47, 9.677], [0.791, 8.533, 9.677], [3.26, 3.986, 9.677], [-3.7, 6.816, 10.609], [-1.231, 2.269, 10.609], [-0.907, 8.332, 10.609], [1.561, 3.784, 10.609], [6.822, 0.753, 10.609], [4.353, 5.3, 10.61], [-4.631, 8.534, 10.613], [-2.162, 3.986, 10.613], [3.099, 0.954, 10.613], [0.63, 5.502, 10.613], [5.891, 2.47, 10.614], [3.422, 7.018, 10.613], [-2.476, 4.566, 12.443], [-0.007, 0.018, 12.443], [0.317, 6.081, 12.443], [2.785, 1.534, 12.442], [3.108, 7.597, 12.443], [5.577, 3.05, 12.443], [-3.4, 6.265, 12.444], [-0.932, 1.717, 12.444], [-0.608, 7.78, 12.444], [1.86, 3.233, 12.444], [7.121, 0.201, 12.445], [4.652, 4.748, 12.446], [-2.296, 7.555, 13.389], [0.172, 3.007, 13.389], [0.496, 9.07, 13.39], [2.964, 4.522, 13.39], [8.225, 1.491, 13.389], [5.757, 6.039, 13.39], [1.716, 0.176, 13.326], [-0.753, 4.723, 13.326], [4.508, 1.691, 13.326], [2.04, 6.238, 13.327], [7.3, 3.207, 13.327], [4.832, 7.754, 13.326], [-2.067, 6.862, 15.067], [-1.344, 7.306, 15.539], [0.403, 2.315, 15.067], [1.127, 2.759, 15.537], [0.726, 8.378, 15.068], [1.448, 8.823, 15.539], [3.191, 3.828, 15.068], [3.91, 4.273, 15.543], [8.456, 0.799, 15.068], [9.179, 1.244, 15.538], [5.992, 5.349, 15.068], [6.718, 5.793, 15.534], [1.505, 0.535, 14.267], [-0.963, 5.082, 14.268], [4.297, 2.05, 14.268], [1.829, 6.598, 14.268], [7.09, 3.567, 14.268], [4.621, 8.114, 14.268], [4.667, 1.692, 2.474], [3.904, 1.334, 2.0], [2.197, 6.238, 2.474], [1.434, 5.881, 2.001], [7.458, 3.207, 2.474], [6.695, 2.85, 2.001], [4.99, 7.754, 2.474], [4.227, 7.397, 2.0], [-0.595, 4.723, 2.474], [-1.358, 4.366, 2.001], [1.875, 0.176, 2.474], [-3.826, 8.913, 2.0], [3.094, 4.317, 3.27], [0.626, 8.865, 3.27], [5.886, 5.833, 3.27], [8.355, 1.286, 3.27], [-2.167, 7.349, 3.27], [0.302, 2.801, 3.27]], "held_atoms": [0, 1, 2, 3, 4, 5, 6, 7, 8, 9, 10, 11, 12, 13, 14, 15, 16, 17, 18, 19, 20, 21, 22, 23, 24, 25, 26, 27, 28, 29, 30, 31, 32, 33, 34, 35, 36, 37, 38, 39, 40, 41, 42, 43, 44, 45, 46, 47, 114, 115, 116, 117, 118, 119, 120, 121, 122, 123, 124, 125, 126, 127, 128, 129, 130, 131], "kicked_atoms": [90, 108], "direction_of_the_kick": [0, 0, 1], "moves_of_over_0.2_Å_by_the_end_of_the_trial_at_8.318_eV": {"Ga 73": [0.21, 0.09, 0.0], "Ga 75": [-0.17, -0.13, 0.01], "Ga 84": [0.03, 0.0, -0.3], "N 90": [0.94, -0.65, 5.76], "O 96": [-0.61, 1.01, -0.31], "H 97": [-0.65, 0.97, -0.23], "H 99": [-0.04, -0.34, 0.08], "H 107": [-0.71, 0.15, 0.35], "H 108": [1.96, -0.69, 4.17]}}, "run_times": ["r²SCAN relaxation in VASP (132 atoms): 1,054 s on 32 vCPUs (Intel Xeon).", "single point in VASP (r²SCAN), 7 runs (130 to 132 atoms): 94 to 690 s each on 32 vCPUs (AMD EPYC, Intel Xeon).", "single points of a free atom or molecule in VASP, in several spin states (r²SCAN), 4 runs (2 atoms): 43 to 67 s each on 16 vCPUs (AMD EPYC).", "a leg of a r²SCAN trajectory in VASP, 13 runs (132 atoms): 2,180 to 4,748 s each on 32 vCPUs (AMD EPYC, Intel Xeon).", "single points in VASP (r²SCAN, r²SCAN+rVV10, PBEsol, RPBE), 2 runs (130 to 132 atoms): 192 to 329 s each on 32 vCPUs (AMD EPYC, Intel Xeon).", "single points of a free atom or molecule in VASP, in several spin states (r²SCAN, r²SCAN+rVV10, PBEsol, RPBE) (2 atoms): 92 s on 16 vCPUs (AMD EPYC).", "r²SCAN single point in VASP, with Bader's charges by critic2 (132 atoms): 178 s on 32 vCPUs (AMD EPYC).", "single points in VASP (r²SCAN, HSE06), 2 runs (130 to 132 atoms): 820 to 958 s each on 32 vCPUs (AMD EPYC, Intel Xeon).", "single points of a free atom or molecule in VASP, in several spin states (r²SCAN, HSE06) (2 atoms): 75 s on 16 vCPUs (AMD EPYC)."]}